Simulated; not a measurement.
{"formula": "EuPd2Si2", "space_group": "I4/mmm", "property": "the optical frequencies, with the atoms that move in each", "method": {"name": "lattice dynamics at Γ, starting from the crystal as relaxed in B3LYP", "program": "our DFT code", "run_in": "B3LYP", "as_run": ["Our DFT code calculated the vibrations at Γ from displacements in B3LYP, for the relaxed crystal, in its magnetic order. No second code here has checked a metal's vibrations in a hybrid."], "in_general": "The harmonic frequencies at the zone centre of the primitive cell are calculated in the ground state's own method and magnetic order, for a metal or an insulator. They leave out the longitudinal shift, anharmonicity and the rest of the zone, so they can't show that a crystal is stable. Against 15 or more crystals' measurements, r²SCAN's and HSE06's highest frequency was typically 2 or 3% off, more if soft. Our DFT code gives the force constants, or VASP the forces on displaced atoms, from which our own scripts take them. The scripts impose the crystal's symmetry and the acoustic sum rule, and find the modes."}, "structure": {"cell": {"a": 4.364, "c": 9.927}, "sites": [["Eu", "2a", 0, 0, 0], ["Pd", "4d", 0, 0.5, 0.25], ["Si", "4e", 0, 0, 0.3755]], "relaxed_in": "B3LYP", "starting_structure": "a calculated one from the Materials Project"}, "values": {"lowest_optical_vibration_at_Γ_in_cm⁻¹": 85, "highest_vibration_at_Γ_without_the_longitudinal_shift_in_cm⁻¹": 323}, "notes_on_the_results": {"notes": ["Our DFT code calculated the vibrations at Γ from displacements in B3LYP, for the relaxed crystal, in its magnetic order. No second code here has checked a metal's vibrations in a hybrid.", "Optical vibrations at Γ in cm⁻¹, each with the element that has the largest share of its kinetic energy: 85 (×2, 95% Pd), 95 (100% Pd), 98 (×2, 61% Eu), 123 (64% Eu), 231 (82% Si), 241 (×2, 86% Si), 259 (×2, 95% Si), 323 (100% Si).", "Each element's frequency in cm⁻¹, if one of its atoms moved in every primitive cell, all in step, with the other atoms held, as a root mean square over sites and directions: Eu 90, Pd 104 and Si 251. The root mean square of all the frequencies at Γ, with the three acoustic ones as zero, is 176 cm⁻¹."]}, "run_times": {"this_calculation": ["Our DFT code, B3LYP finite-difference Γ-point phonons with their ground state (10 atoms, 486 k-points, spin-polarised): 2.7 h on 32 vCPUs (Intel Xeon).", "Our DFT code, r²SCAN single point with band energies (10 atoms, 486 k-points, bands at 126 k-points, spin-polarised): 24 s on 16 vCPUs (AMD EPYC).", "Together these used 88 vCPU-hours."]}}